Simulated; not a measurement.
{"what": "Modifying a surface, as before an etch: added O, on bare Cu(110)", "coverage": "2 O atoms in the cell, which is 2.8 per nm², or 1/4 for each (1×1) cell of the unreconstructed face", "series": "The coverage changes, through 1, 2, 4, 6, 8, 12 and 16 in the cell.", "method": "Plane-wave PAW DFT in our DFT code, with a smooth cutoff centred on 570 eV, a Γ-centred 3×5 mesh, a dipole correction, and Gaussian smearing of 0.2 eV, extrapolated to zero. Slabs and gases were relaxed in r²SCAN+rVV10. RPBE and rev-vdW-DF2 are single points on the r²SCAN+rVV10 structures and lattice, and of those only rev-vdW-DF2 has dispersion. The cell keeps the untreated lattice, so a modified layer can be strained. Energies have no zero-point, thermal or spin–orbit terms, and none is a barrier. Each slab's energy had a search for lower electronic states, spin-polarised ones included. Each gas is the lowest of a few shapes, in each functional's own lowest spin, which needn't be the measured ground state.", "starting_surface": "Cu₆₄, over 71.7 Å². The slab was cut from the bulk crystal, with 8 atomic layers. The lowest 3 are held at the bulk's places.", "search": "Basin hopping with short anneals, on the learned potentials PET-MAD-XS and PET-MAD-S (1.6), which have no spin, tried 5,222 structures, with the added atoms on the surface, in its bonds and beneath it. The lowest structures at a lower coverage (repeated at other sites) and with other added elements were also tried here, first on a learned potential. The surface's own atoms could move, but none was added or lost. A structure didn't count if a molecule had come off, if two like added atoms had bonded, if one lay among the held atoms, or if it stood over 6 Å above the starting top. DFT calculated 16 of them and relaxed 6, with PET-MAD-S choosing the optimiser's steps. DFT ranked them without spin, apart from the few that had a search for lower states, and then tried 8 of the others again with spin. The lowest in this cell needn't be the real surface's form, nor one that it can reach.", "known_errors": "This kind's check against measurements passed for structures, and missed for energies and levels. In r²SCAN+rVV10, 25 bond lengths of adatoms on metals, Si and Ge were off by a mean 1.3% (0.03 Å), and the commonest site was right in all 30 layers, though for I on Ni(100) the lowest structure was a rebuilt one, and not the measured overlayer. It overbound H, O, Cl and I on metals by a mean 12% of the bond to the free atom (0.41 eV in 14 cases, against a mark of 8%), and by 28% in the four with a halogen. On those 14, rev-vdW-DF2 erred by 12% and RPBE by 5%. They take the lowest calculated coverage, which can be below the measured one. In r²SCAN+rVV10, eight changes of a work function, ionisation energy or electron affinity were off by a mean 38% (0.51 eV, against a mark of 25%), and 11 of 12 measured signs were right. The largest error was 87% (2.6 eV), for O on diamond, where the search found a rebuilt layer that the real surface needn't have. Against nine measured enthalpies of reactions among main-group gases, the bare electronic energies were off by a mean 2% (0.16 eV) in r²SCAN+rVV10, 8% in RPBE, 5% in rev-vdW-DF2 and 2% in HSE06. Against four of tungsten's fluorides, which also lack spin–orbit coupling, r²SCAN+rVV10 overbound by a mean 7% (0.9 eV). Removal energies haven't been checked against measurements, and aren't etch rates. They can jump by several eV between coverages, with how well the hole heals. Of about 1,600 whose remaining atoms another calculation also reached, a fifth were over 10% lower with the rest in its lowest known form. RPBE's removal energies can be far below the others'. In one test each on Si, TiN and HfO₂, relaxing the slabs in RPBE at its own volume raised them by 1, 5 and 19% (up to 0.65 eV), which closed under a fifth of that difference. A second search, twice as hard and from another seed, ended over 0.05 eV a cell above or below the first in 3 of 78 plain overlayers, and in 33 of 76 rebuilt layers. Those 33 differed by a median 3% of the mean reaction energy (0.04 eV), and four by over 10%. On the same structures and one k-point, VASP differed from our DFT code by a mean 0.7% in both 173 reaction energies (0.01 eV) and 100 removal energies (0.03 eV). Lower structures can still have been missed. A rebuilt layer's shift of levels depends on the structure that its search ended in, which all the methods share. In 76 such layers a second search moved it by a mean 22% (0.24 eV) in r²SCAN+rVV10, and by up to 2 eV, with a change of sign. It moved 78 plain overlayers' shifts by a mean 4%, and seven of those by 0.05 to 0.5 eV.", "lowest_structure_in_r²SCAN+rVV10": "Back bonds broken in the cell: 12. Added atoms that lie beneath a neighbour: 0. Atoms other than H, N, O, S and halogens that lie over 1.2 Å from the starting places that they best match: 2 Cu (up to 4.3 Å). New bonds among the surface's own atoms: 8 Cu–Cu.", "reaction_energies_eV (negative is downhill)": [{"reaction": "1/2 O₂(g) → O(surface)", "mean_from_the_starting_surface": {"r²SCAN+rVV10": -2.03, "RPBE": -1.41, "rev-vdW-DF2": -1.82}, "methods_on_its_sign": "they agree", "mean_from_1_to_2_in_the_cell": {"r²SCAN+rVV10": -2.22, "RPBE": -1.67, "rev-vdW-DF2": -1.99}}, {"reaction": "O(g) → O(surface)", "mean_from_the_starting_surface": {"r²SCAN+rVV10": -4.87, "RPBE": -4.31, "rev-vdW-DF2": -4.9}, "methods_on_its_sign": "they agree"}, {"reaction": "H₂O(g) → O(surface) + H₂(g)", "mean_from_the_starting_surface": {"r²SCAN+rVV10": 0.45, "RPBE": 0.95, "rev-vdW-DF2": 0.6}, "methods_on_its_sign": "they agree"}], "taking_off_an_atom": {"about": "The energy to take one atom of the surface into the gas, alone or with ligands from within 5 Å. PET-MAD-S ranked up to 12 unlike atoms that have enough within that reach, mostly with only their own and the nearest others, and DFT relaxed what the easiest of those left behind. That had no further search, so each value is an upper bound on its reaction's energy in this cell. A lone atom was taken from a modified site. Bonds and moves are net changes, since a like atom can drop into the hole. Only these products were tried.", "from_this_surface": [{"leaves_as": "Cu(g)", "its_unpaired_electrons_in_r²SCAN+rVV10": 1, "energy_eV": {"r²SCAN+rVV10": 4.38, "RPBE": 2.94, "rev-vdW-DF2": 3.7}, "methods_on_the_sign": "they agree", "bonds_cut": {"Cu–Cu": 8, "Cu–O": 1}, "atoms_tried": 3, "largest_move_of_the_rest_Å": 0.39}, {"leaves_as": "CuO(g)", "its_unpaired_electrons_in_r²SCAN+rVV10": 1, "energy_eV": {"r²SCAN+rVV10": 6.44, "RPBE": 4.64, "rev-vdW-DF2": 5.69}, "methods_on_the_sign": "they agree", "bonds_cut": {"Cu–O": 4, "Cu–Cu": 6}, "its_ligands": "It had none of its 1 ligand, and took 1 from other atoms.", "atoms_tried": 7, "largest_move_of_the_rest_Å": 0.21, "with_the_rest_in_its_lowest_known_form": {"about": "Another calculation reached a lower structure of the remaining atoms, by taking Cu off the surface with added O (1 in the cell). Getting there from this one may take several hops, which weren't calculated.", "energy_eV": {"r²SCAN+rVV10": 6.09, "RPBE": 4.57, "rev-vdW-DF2": 5.42}}}], "from_the_starting_surface": [{"leaves_as": "Cu(g)", "its_unpaired_electrons_in_r²SCAN+rVV10": 1, "energy_eV": {"r²SCAN+rVV10": 4.51, "RPBE": 3.31, "rev-vdW-DF2": 3.91}, "methods_on_the_sign": "they agree", "bonds_cut": {"Cu–Cu": 7}, "atoms_tried": 3, "largest_move_of_the_rest_Å": 0.06}]}, "the_modified_layer": {"about": "All in r²SCAN+rVV10, as means over each group. For the surface's own atoms, two numbers are the values before and after the modification. Bonds are judged by distance. A back bond joins two of the starting surface's atoms, other than H and terminal groups, and counts as broken once it's 25% longer or another atom has gone into it. ICOHP (more negative for a stronger covalent bond, and not a bond energy) and the bond order ICOBI come from our DFT code's own, still provisional projection, and compare only between bonds of the same elements. Bader's charges are left out where their basins are in doubt. Löwdin's depend on the projection, and show only trends.", "added_atoms": [{"atoms": "2 O, bonded to 4 Cu", "height_over_those_Å": 0.86, "Bader_charge_e": -1.12, "Löwdin_charge_e": -1.05, "O–Cu": {"length_Å": 1.904, "range_Å": [1.79, 2.03], "ICOHP_eV": -2.33, "ICOBI": 0.28}}], "lowest_and_highest_added_atom_over_the_starting_top_Å": [1.55, 1.55], "mean_distance_to_the_nearest_like_added_atom_Å": {"O": 3.56}, "the_surface's_atoms": [{"atoms": "4 Cu, bonded to 1 O of the added atoms", "rise_Å": 0.02, "Bader_charge_e": [0.0, 0.21], "change_of_Löwdin_charge_e": 0.19, "back_bonds_an_atom": {"before": 7.0, "kept": 7.0, "new": {"Cu": 1.5}}, "kept_back_bonds": {"to": "Cu", "length_Å": [2.474, 2.518], "ICOHP_eV": [-0.93, -0.83], "ICOBI": [0.142, 0.123]}}, {"atoms": "2 Cu, bonded to 2 O of the added atoms", "rise_Å": 1.38, "Bader_charge_e": [0.0, 0.68], "change_of_Löwdin_charge_e": 0.57, "back_bonds_an_atom": {"before": 7.0, "kept": 1.0, "broken": 6.0, "new": {"Cu": 4.0}}, "kept_back_bonds": {"to": "Cu", "length_Å": [2.517, 2.587], "ICOHP_eV": [-1.03, -0.42], "ICOBI": [0.161, 0.064]}}], "broken_back_bonds_in_the_cell": 12}, "levels_eV": {"work_function_before_and_after": {"r²SCAN+rVV10": [4.54, 4.54], "RPBE": [4.3, 4.29], "rev-vdW-DF2": [4.73, 4.75]}, "its_change": {"r²SCAN+rVV10": 0.0, "RPBE": -0.01, "rev-vdW-DF2": 0.02}}, "other_structures": {"others_that_r²SCAN+rVV10_relaxed_to_within_0.01_to_0.2_eV_a_cell": 2, "some_with_other_sites_or_bonds (which needn't be the next lowest)": [{"r²SCAN+rVV10_energy_above_this_one_eV_a_cell": 0.16, "added_atoms": "1 O bonded to 3 Cu; 1 O bonded to 4 Cu. Broken bonds of the surface's own: 3."}, {"r²SCAN+rVV10_energy_above_this_one_eV_a_cell": 0.16, "added_atoms": "1 O bonded to 3 Cu; 1 O bonded to 4 Cu. Broken bonds of the surface's own: 9. New ones: 5."}, {"r²SCAN+rVV10_energy_above_this_one_eV_a_cell": 0.36, "added_atoms": "2 O bonded to 4 Cu. Broken bonds of the surface's own: 0."}]}, "structure": {"about": "Relaxed in r²SCAN+rVV10, in Cartesian Å, and without its 32 deepest atoms.", "cell": [[10.07, 0.0, 0.0], [0.0, 7.121, 0.0], [0.0, 0.0, 28.0]], "added": ["O 3.86 3.56 12.28", "O 3.86 0.00 12.28"], "others": ["Cu 3.85 1.78 12.11", "Cu 3.85 5.34 12.11", "Cu 2.48 0.00 10.79", "Cu 2.48 3.56 10.79", "Cu 5.09 3.56 10.70", "Cu 5.09 7.12 10.70", "Cu 10.07 7.12 10.66", "Cu 10.07 3.56 10.66", "Cu 1.26 5.34 9.57", "Cu 1.26 1.78 9.57", "Cu 8.80 5.34 9.55", "Cu 8.80 1.78 9.55", "Cu 6.32 5.34 9.51", "Cu 3.78 5.34 9.51", "Cu 3.78 1.78 9.51", "Cu 6.32 1.78 9.51", "Cu 7.55 7.12 8.36", "Cu 7.55 3.56 8.36", "Cu 2.51 3.56 8.29", "Cu 2.51 7.12 8.29", "Cu 10.06 3.56 8.27", "Cu 5.06 3.56 8.27", "Cu 10.06 0.00 8.27", "Cu 5.06 7.12 8.26", "Cu 8.80 1.78 7.04", "Cu 8.80 5.34 7.04", "Cu 1.26 1.78 7.02", "Cu 1.26 5.34 7.02", "Cu 3.78 1.78 7.02", "Cu 3.78 5.34 7.02", "Cu 6.30 1.78 7.02", "Cu 6.30 5.34 7.02"]}, "run_times": ["r²SCAN+rVV10 relaxation of the starting surface in our DFT code, with other functionals' single points (64 atoms): 1,625 s on 16 vCPUs (AMD EPYC).", "r²SCAN+rVV10 relaxations of a gas in our DFT code, with other functionals' single points, 6 runs (1 to 3 atoms): 29 to 800 s each on 8 vCPUs (AMD EPYC).", "relaxations with the treatment undone, on the learned potential PET-MAD-S (1.6): 21 s on 32 vCPUs (Intel Xeon).", "r²SCAN+rVV10 relaxations of the surfaces that products leave behind, in our DFT code, with other functionals' single points, 2 runs (63 to 65 atoms): 877 to 1,640 s each on 32 vCPUs (AMD EPYC).", "basin hopping on the learned potentials PET-MAD-XS and PET-MAD-S (1.6), 2 runs (66 atoms): 512 to 534 s each on 16 vCPUs (AMD EPYC, Intel Xeon).", "r²SCAN+rVV10 relaxations of a coverage's candidates in our DFT code, with other functionals' single points, 2 runs (66 atoms): 2,452 to 4,269 s each on 32 vCPUs (AMD EPYC, Intel Xeon).", "relaxations with a learned potential, and not DFT, 2 runs (66 atoms): 1 s each on one shared H100."]}